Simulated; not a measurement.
{"formula": "Al2O3", "space_group": "R-3c", "property": "the band gap in LAK, TASK, mTASK or HLE17, semilocal stand-ins for a hybrid", "method": {"name": "a meta-GGA made for gaps, starting from the crystal as relaxed in r²SCAN", "program": "VASP 6.6.1", "settings": {"functional": "TASK"}, "run_in": "TASK", "in_general": "Each meta-GGA is self-consistent on the ground state's structure and magnetic order, without spin–orbit coupling. In our tests against measured gaps, mean errors for s–p semiconductors and wide-gap insulators were: TASK +0.1 and −0.5 eV, mTASK +0.4 and +0.5, LAK −0.2 and −2.4, HLE17 −0.3 and −1.7, and r²SCAN −0.6 and −2.5. All were low for oxides with empty d shells, and TASK averaged −0.7 in oxides and fluorides. VASP gives the levels, and our own scripts find the band edges. Any check in GPAW calls Libxc through a wrapper of our own for LAK and HLE17, and makes some of its PAW files afresh."}, "structure": {"cell": {"a": 4.759, "c": 12.995}, "sites": [["Al", "12c", 0, 0, 0.1481], ["O", "18e", 0.3064, 0, 0.25]], "relaxed_in": "r²SCAN", "starting_structure": "a measured one from the Crystallography Open Database"}, "values": {"band_gap_in_TASK_in_eV": 8.68, "excess_of_the_least_direct_gap_over_the_band_gap_in_TASK_in_eV": 0}, "notes_on_the_results": {"notes": ["Band gap in TASK, by VASP, on the structure that r²SCAN gave: 8.68 eV, direct, at Γ.", "Band gap in r²SCAN itself, by our DFT code in the ground state: 7.14 eV, direct, at Γ."]}, "run_times": {"this_calculation": ["VASP, TASK ground state and band-edge search (10 atoms, 100 k-points): 62 s on 16 vCPUs (AMD EPYC)."]}}